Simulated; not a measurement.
{"formula": "Cs2BaUSe4", "space_group": "P2/m", "property": "Bader charges", "method": {"name": "r²SCAN+rVV10, with Bader's analysis of the density", "program": "our DFT code", "known_error": "In our tests on over 100 crystals, our DFT code's and VASP's mean charges of an element differed by 0.01 e in the median, and by about 0.3 e at most, in perchlorates, where our DFT code's match a calculation with all the electrons."}, "notes": ["A Bader charge is not an oxidation state: in a salt it's usually smaller, and in an alloy it also counts how the atoms share the space.", "Our own script averages the atoms' charges, and gives any maximum of the density on a bond between two like atoms of a non-metal or metalloid to those atoms.", "The values leave out spin–orbit coupling.", "The remaining notes are on the crystal's structure and ground state.", "A partly filled 5f shell has several states in r²SCAN, and a calculation can end in one that is up to 0.1 eV per atom above the lowest, with another gap and another ranking of the magnetic orders.", "The ground state's moments on uranium are the spins alone, without the orbital moments that spin–orbit coupling brings. The real moments on uranium, and their order, may be quite different, or they may vanish.", "r²SCAN puts the filled 5f levels of uranium too high and the empty ones too low, so the real gap may be much wider than r²SCAN's.", "r²SCAN+rVV10 can choose the wrong magnetic order, or give one to a crystal that really has none."], "caution": "The crystal's structure or ground state is in some doubt; see the notes after the results.", "structure": {"cell": {"a": 7.911, "b": 4.467, "c": 8.66, "beta": 107.17}, "sites": [["Cs", "1a", 0, 0, 0], ["Cs", "1e", 0.5, 0.5, 0], ["Ba", "1f", 0, 0.5, 0.5], ["U", "1g", 0.5, 0, 0.5], ["Se", "2m", 0.2726, 0, 0.6945], ["Se", "2n", 0.2969, 0.5, 0.3114]], "relaxed_in": "r²SCAN+rVV10", "starting_structure": "a calculated one from the Alexandria database"}, "values": {"mean_charges_e": {"Cs": 0.78, "Ba": 1.42, "U": 2.01, "Se": -1.25}, "mean_basin_volumes_Å3": {"Cs": 40.2, "Ba": 27.9, "U": 21.9, "Se": 40.4}}, "ground_state": {"method": "r²SCAN+rVV10", "program": "our DFT code", "energy_above_hull_meV_per_atom": 0, "magnetic_order": "ferromagnetic", "kind_of_order_is_decided_in_this_method": false}, "notes_on_the_results": {"notes": ["The remaining notes are on the crystal's structure and ground state.", "The magnetic order is undecided, since the lowest states are too close to rank with confidence."]}, "run_times": {"this_property": ["Our DFT code, r²SCAN+rVV10 single point with Bader charges (8 atoms, 140 k-points, spin-polarised): 2.6 min on 16 vCPUs (Intel Xeon)."]}}